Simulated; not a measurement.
{"formula": "Sr8Pt2In", "space_group": "C2/m", "property": "Bader charges", "method": {"name": "r²SCAN, with Bader's analysis of the density", "program": "our DFT code", "known_error": "In our tests on over 100 crystals, our DFT code's and VASP's mean charges of an element differed by 0.01 e in the median, and by about 0.3 e at most, in perchlorates, where our DFT code's match a calculation with all the electrons."}, "notes": ["Sites are numbered by element in the order of the structure's list, and are given only where an element's atoms differ by 0.05 e or more.", "A Bader charge is not an oxidation state: in a salt it's usually smaller, and in an alloy it also counts how the atoms share the space.", "Our own script averages the atoms' charges, and gives any maximum of the density on a bond between two like atoms of a non-metal or metalloid to those atoms.", "Electrons between the atoms, as in an electride, count as an atom's unless the density has a maximum there.", "The values leave out spin–orbit coupling."], "structure": {"cell": {"a": 9.785, "b": 14.255, "c": 6.092, "beta": 102.79}, "sites": [["Sr", "4g", 0, 0.2464, 0], ["Sr", "4i", 0.3767, 0, 0.2069], ["Sr", "8j", 0.193, 0.1344, 0.5816], ["Pt", "4h", 0, 0.3139, 0.5], ["In", "2a", 0, 0, 0]], "relaxed_in": "r²SCAN", "starting_structure": "a calculated one from the Alexandria database"}, "values": {"mean_charges_e": {"Sr": 1.04, "Pt": -2.86, "In": -2.62}, "charges_of_unlike_sites_e": {"Sr1": 1.09, "Sr2": 1.02, "Sr3": 1.03}, "mean_basin_volumes_Å3": {"Sr": 27.9, "Pt": 57.8, "In": 75.3}}, "ground_state": {"method": "r²SCAN", "program": "our DFT code", "energy_above_hull_meV_per_atom": 87, "magnetic_order": "none"}, "run_times": {"this_property": ["Our DFT code, r²SCAN single point with Bader charges (11 atoms, 224 k-points): 21 s on 16 vCPUs (AMD EPYC)."]}}